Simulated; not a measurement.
{"material": "A free film of θ (C2/m) Al2O3 with (001) faces, 8 layers of cations thick, at its crystal's own lattice, bare", "series": ["A free film of θ (C2/m) Al2O3 with (001) faces, at its crystal's own lattice, bare. What changes is the thickness."], "method": "Plane-wave PAW DFT in VASP 6.6.1, with static nuclei and a 600 eV cutoff, on a neutral periodic film of Al16O24 with 14 Å of vacuum and a dipole correction. It was cut from the crystal's r²SCAN+rVV10 structure (indexed on a cell of 11.771, 2.904 and 5.610 Å at 90.0°, 104.0° and 90.0°), with a face of 2.904 × 6.062 Å at 76.1°. Energies are on a 4×2 k-mesh that is shifted off Γ. Levels are on a 4×2 one with Γ, which can miss a band's edge, and so are HSE06's energies, as differences from r²SCAN+rVV10's. One-shot HSE06 is HSE06's energy and levels on r²SCAN+rVV10's orbitals, without self-consistency. There is no vibrational energy, substrate or electrode. The learned potential PET-MAD, with an electrostatic term of ours, relaxed 288 arrangements of a face on 2 cuts of the crystal, with the inside held, and then 24 whole films. It also relaxed 14 starts made from the forms that like films take at another thickness or strain, in a smaller cell or in a like compound. With steps from PET-MAD, r²SCAN+rVV10 relaxed 4 structures, and this is the lowest that keeps the phase. The others ended +0.75, +1.63 and +1.67 eV from it. No larger cell was searched, and no other phase unless this film or a like one fell into it. Every atom was free, with no symmetry. The other functionals' values are single points on that structure and on its crystal's. By our own marks, a film keeps its phase if at most a twentieth of its middle layers' bonds break, as few are new, and as vectors they lie within 0.35 Å of the crystal's on average. A bond that moves by over 1.2 Å counts as broken.", "known_errors": ["r²SCAN+rVV10's bare surface energies, as means over Wulff shapes, against 17 measured on oxides, nearly all by calorimetry on powders: 28% off on average (our mark is 25%), and 7 are too large in size; the changes between them are 79% off (mark 50%), and 37 of 49 go the right way. This missed our marks. The measurements disagree too: monoclinic ZrO2 has 3.45 J/m² by its heat of solution (Radha et al., 2009), and 1.93 by that of adsorbing water (Drazin and Castro, 2015).", "r²SCAN+rVV10's shifts of the outer atoms, against 18 from diffraction on TiO2, Al2O3, MgO and ZnO: 64% off on average (our mark is 40%), and 12 are too large in size; 16 of 18 have the right sign. This missed our marks.", "The crystals' ionisation energies in HSE06, one-shot or self-consistent, against 9 from photoemission on oxides and GaN: 7% off on average (our mark is 10%), and 3 are too large in size; the changes between them are 71% off (mark 50%), and 24 of 27 go the right way. This missed our marks.", "A search with twice the effort, from another seed, found a lower form, by over 0.02 J/m², in 0 of 40 bare films that keep their phase. The largest gain was 0.00 J/m², or 0% of their mean surface energy.", "The records give the forms so found, but a film with no such start may have missed as much.", "In PBEsol, Quantum ESPRESSO's energies for each area differ from VASP's by 1.1% on average, in 82 of our bare films.", "On average over the 27 of our bare Al2O3 films that had both, one-shot HSE06 differs from self-consistent HSE06 by 0.2% in the energy for each area, +0.06 eV (+0.8%) in the ionisation energy and -0.01 eV (-0.2%) in the gap."], "thickness_at_the_crystal's_density_nm": 2.18, "r²SCAN+rVV10_phase": "Of the 48 bonds that its middle has as cut, it has broken 0, and it has made 0 new. As vectors they lie 0.04 Å from the crystal's. The coordination there is 4.9. So it keeps its phase.", "energies": {"about": "The film's energy over that of its crystal, for the area of its two faces, so it's their mean.", "surface_energy_J_per_m2": {"r²SCAN+rVV10": 1.964, "r²SCAN": 1.747, "PBEsol": 1.708, "LDA": 1.906, "one-shot HSE06": 1.604, "spread_as_percent_of_the_main_value": 18}, "the_compound's_usual_phase": "α (corundum, R-3c)", "the_film's_energy_over_that_phase's_crystal_meV_per_cation": {"r²SCAN+rVV10": 338.8, "r²SCAN": 287.6, "PBEsol": 322.4, "LDA": 382.0, "one-shot HSE06": 259.0}, "its_own_crystal's_part_of_that_meV_per_cation": {"r²SCAN+rVV10": 76.9, "r²SCAN": 54.6, "PBEsol": 94.7, "LDA": 127.8, "one-shot HSE06": 45.1}}, "r²SCAN+rVV10_stress": {"about": "The film's stress beyond its crystal's, as the mean of its two faces. It's positive where a face would shrink, and x is along the cell's first axis.", "surface_stress_N_per_m": {"xx": -5.14, "yy": 2.97, "xy": 0.0}}, "levels_eV": {"the_top's_vacuum_over_the_bottom's": {"r²SCAN+rVV10": 0.0, "r²SCAN": 0.0, "PBEsol": 0.0, "LDA": 0.0}, "about_the_edges": "Against the vacuum beside each face. The film's own edges are its last filled and first empty levels, wherever in the film they lie. The crystal's edges are those of the bulk, placed by the mean potential at the middle layers' cations, so they leave out surface states and confinement.", "the_film's_own_edges": {"r²SCAN+rVV10": {"top": {"ionisation_energy": 6.86, "electron_affinity": 3.2}, "bottom": {"ionisation_energy": 6.86, "electron_affinity": 3.21}, "gap": 3.65}, "one-shot HSE06": {"top": {"ionisation_energy": 7.71, "electron_affinity": 3.04}, "bottom": {"ionisation_energy": 7.71, "electron_affinity": 3.05}, "gap": 4.66}}, "the_crystal's_edges": {"r²SCAN+rVV10": {"top": {"ionisation_energy": 8.46, "electron_affinity": 2.89}, "bottom": {"ionisation_energy": 8.46, "electron_affinity": 2.9}, "gap": 5.56}, "one-shot HSE06": {"top": {"ionisation_energy": 9.3, "electron_affinity": 2.73}, "bottom": {"ionisation_energy": 9.3, "electron_affinity": 2.73}, "gap": 6.57}}}, "r²SCAN+rVV10_structure": {"about": "Coordinations are Hoppe's effective ones, with their weighted bond lengths. An anion's charge is Bader's, with its hydrogens'. A face's anions are those down to 1.2 Å under its outer layer of cations.", "space_group_within_0.05_A": "C2/m", "its_cut_leaves_two_like_faces": true, "the_crystal": {"coordination": 4.9, "bond_A": 1.85, "bader_charge_e": 2.5, "anions": ["4 O on 3 cations at 1.81 Å, -1.66 e", "2 O on 4 cations at 1.93 Å, -1.68 e"]}, "layers_of_cations_from_the_top": {"coordination": [3.9, 4.8, 4.9, 4.9, 4.9, 4.9, 4.8, 3.9], "bond_A": [1.777, 1.834, 1.851, 1.85, 1.85, 1.851, 1.834, 1.777], "bader_charge_e": [2.48, 2.5, 2.5, 2.5, 2.5, 2.5, 2.5, 2.48]}, "spacings_between_them_A": [2.837, 2.576, 2.834, 2.602, 2.834, 2.576, 2.837], "their_changes_from_the_crystal's_percent": [0.0, -1.1, -0.1, -0.1, -0.1, -1.1, 0.0], "each_face's_anions_and_any_foreign_ones_inside": {"top": ["1 O on 2 cations at 1.71 Å, -1.61 e", "2 O on 3 cations at 1.79 Å, -1.68 e"], "bottom": ["1 O on 2 cations at 1.71 Å, -1.61 e", "2 O on 3 cations at 1.79 Å, -1.68 e"]}, "cell_A": [[2.904, 0.0, 0.0], [1.452, 5.886, 0.0], [0.0, 0.0, 34.7]], "fractional_positions": {"O": "0.8370 0.3269 0.7986; 0.5543 0.8922 0.7843; 0.2136 0.5737 0.7468; 0.9371 0.1265 0.7222; 0.6061 0.7885 0.6917; 0.3001 0.4003 0.6674; 0.9661 0.0681 0.6470; 0.6577 0.6847 0.6184; 0.3409 0.3183 0.5951; 0.0415 0.9168 0.5616; 0.7249 0.5501 0.5380; 0.4139 0.1717 0.5103; 0.0825 0.8344 0.4897; 0.7716 0.4559 0.4620; 0.4550 0.0892 0.4385; 0.1556 0.6877 0.4049; 0.8388 0.3213 0.3816; 0.5304 0.9379 0.3530; 0.1964 0.6057 0.3326; 0.8904 0.2174 0.3083; 0.5594 0.8794 0.2778; 0.2829 0.4323 0.2532; 0.9421 0.1139 0.2157; 0.6594 0.6792 0.2014", "Al": "0.7096 0.5817 0.7756; 0.9644 0.0720 0.7747; 0.1818 0.6371 0.6984; 0.4510 0.0987 0.6885; 0.8152 0.3697 0.6275; 0.0755 0.8491 0.6108; 0.3047 0.3905 0.5461; 0.5687 0.8623 0.5289; 0.9278 0.1437 0.4711; 0.1918 0.6155 0.4539; 0.4210 0.1569 0.3892; 0.6813 0.6363 0.3725; 0.0456 0.9072 0.3115; 0.3147 0.3689 0.3017; 0.5320 0.9340 0.2253; 0.7869 0.4243 0.2244"}}, "notes_on_the_results": {"doubts": ["It lies on another cut of the crystal than the one that breaks the fewest bonds, on which it ended higher or left its phase. Like films may lie on either cut, and a difference between them can be mainly due to that."]}, "run_times": ["a crystal's r²SCAN+rVV10 relaxation in VASP, with steps from PET-MAD (10 atoms): 394 s on 16 vCPUs (Intel Xeon).", "a search of the faces with the learned potential PET-MAD, 3 runs (40 atoms): 67 to 151 s each on 16 vCPUs (AMD EPYC, Intel Xeon).", "a film's r²SCAN+rVV10 relaxation in VASP, with steps from PET-MAD, 4 runs (40 atoms): 378 to 732 s each on 16 vCPUs (AMD EPYC, Intel Xeon).", "relaxations with the learned potential PET-MAD, 3 runs (40 atoms): 16 to 48 s each on 8 vCPUs (AMD EPYC, Intel Xeon).", "a film's single points in VASP, in r²SCAN+rVV10, r²SCAN, PBEsol and the LDA, with Bader's charges by critic2 (40 atoms): 351 s on 16 vCPUs (AMD EPYC).", "a film's one-shot HSE06 single point in VASP, after one in r²SCAN+rVV10 (40 atoms): 786 s on 16 vCPUs (Intel Xeon).", "a crystal's single points in VASP, in r²SCAN+rVV10, r²SCAN, PBEsol and the LDA, with Bader's charges by critic2, 2 runs (10 atoms): 143 to 185 s each on 8 vCPUs (AMD EPYC).", "a crystal's one-shot HSE06 single point in VASP, after one in r²SCAN+rVV10, 3 runs (10 atoms): 70 to 212 s each on 8 vCPUs (AMD EPYC).", "a crystal's single points in VASP, in r²SCAN+rVV10, r²SCAN, PBEsol and the LDA, with Bader's charges by critic2 (10 atoms): 132 s on 16 vCPUs (AMD EPYC).", "a crystal's r²SCAN+rVV10 relaxation in VASP, with steps from PET-MAD (10 atoms): 409 s on 8 vCPUs (AMD EPYC)."]}